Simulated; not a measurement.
{"formula": "Mg2Co3Ge", "space_group": "P6_3/mmc", "property": "altermagnetism and spin splitting", "method": {"name": "r²SCAN", "program": "dft", "known_error": "Its classing of a given order agreed with a second analysis for all 137 antiferromagnets in our tests, so it is as sure as the calculated order and structure."}, "notes": ["The remaining notes are on the crystal's structure and ground state.", "r²SCAN puts the magnetic metals Cr, Fe and Co too low in energy beside many of their compounds, so one that has been made can seem unstable, most of all where that element is among its competing phases.", "r²SCAN can give a metal moments that are too large, or that the real one lacks, and can choose the wrong order."], "values": {"is_altermagnet": false, "largest_spin_moment_within_a_sphere_μB": 1.72, "best_other_order_less_best_altermagnet_meV_per_magnetic_atom": -189}, "structure": {"cell": {"a": 4.912, "c": 7.908}, "sites": [["Mg", "4f", "1/3", "2/3", 0.0659], ["Co", "6h", 0.8268, 0.6536, 0.25], ["Ge", "2a", 0, 0, 0]], "relaxed_in": "r²SCAN", "starting_structure": "a calculated one from the Alexandria database"}, "ground_state": {"method": "r²SCAN", "program": "dft", "energy_above_hull_meV_per_atom": 40, "magnetic_order": "antiferromagnetic"}, "notes_on_the_results": {"notes": ["In the calculated order, spins are parallel out to 2.55 Å, and opposed in all of the Co–Co pairs at 4.22 Å and in none at 4.26 Å. The real crystal's pattern can be another.", "It isn't an altermagnet, since an inversion takes one spin's atoms to the other's, which makes the two spins' bands the same at every k-point. Of the orders that were searched, the best altermagnet lies 189 meV per Co higher. That compares the best order of each sort on the structure and k-points of the search's rougher runs, and so leaves out what each gains by relaxing."]}}